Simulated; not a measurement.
{"formula": "Sn21O6(OH)14Cl16", "space_group": "R32", "property": "refractive index and optical absorption", "method": {"name": "r²SCAN by independent particles, moved to HSE06's gap, without excitons, local fields, phonons or spin–orbit coupling", "program": "dft", "known_error": "In our tests on 54 crystals with direct gaps over 1.2 eV, it missed the refractive index measured below the gap by 3% on average, while Abbe numbers were about a quarter too high, and absorption near the edge was often only half the measured."}, "notes": ["The onsets share the error of HSE06's gap. In our tests on 31 oxides and halides of Zn, Cd, Ga, In, Ge, Sn or Sb, HSE06's gap was nearly always narrower than the measured one, by 0.55 eV on average.", "Coordinates of k are in the reciprocal axes of the conventional cell.", "The remaining notes are on the crystal's structure and ground state.", "The gap in r²SCAN is typically 20 to 30% too narrow, by our tests."], "structure": {"cell": {"a": 10.11, "c": 43.993}, "sites": [["Sn", "6c", 0, 0, 0.0677], ["Sn", "6c", 0, 0, 0.3031], ["Sn", "6c", 0, 0, 0.4091], ["Sn", "9d", 0.2712, 0, 0], ["Sn", "18f", 0.0012, 0.7396, 0.7617], ["Sn", "18f", 0.0345, 0.2193, 0.1298], ["O", "6c", 0, 0, 0.1531], ["O", "18f", -0.0093, 0.1589, 0.6659], ["O", "18f", 0.0058, 0.8302, 0.5609], ["O", "18f", 0.0179, 0.851, 0.8967], ["H", "6c", 0, 0, 0.1751], ["H", "18f", 0.0165, 0.8607, 0.4601], ["H", "18f", 0.0983, 0.2026, 0.3472], ["Cl", "3b", 0, 0, 0.5], ["Cl", "9e", 0.632, 0, 0.5], ["Cl", "18f", 0.0016, 0.6706, 0.6266], ["Cl", "18f", 0.0058, 0.3426, 0.6011]], "relaxed_in": "r²SCAN", "starting_structure": "a calculated one from the Materials Project"}, "values": {"refractive_index_at_long_wavelengths": 2.11, "electronic_permittivity": 4.44, "refractive_index_at_589_nm": 2.2, "refractive_index_at_589_nm_by_polarisation": {"across c": 2.15, "along c": 2.29}, "birefringence_at_long_wavelengths": 0.109, "birefringence_at_589_nm": 0.133, "abbe_number": 17, "onset_of_direct_absorption_at_1_per_μm_eV": 4.0, "onset_above_band_gap_eV": 0.03, "onset_of_direct_absorption_at_10_per_μm_eV": 4.23, "direct_absorption_at_589_nm_per_μm": 0, "efficiency_of_an_ideal_solar_cell_0.5_μm_thick_by_direct_absorption_percent": 0.0}, "ground_state": {"method": "r²SCAN", "program": "dft", "energy_above_hull_meV_per_atom": 0, "magnetic_order": "none"}, "notes_on_the_results": {"notes": ["Every transition is moved up by 0.52 eV, which makes the least direct gap 4.00 eV, as in HSE06. The band gap in HSE06 is 3.97 eV, and without phonons nothing is absorbed between the two.", "The transition across r²SCAN's least direct gap, at the zone-boundary point k = (0, 0.5, 1), is weak: its Kane energy 2|p|²/m is 0.11 eV, as a mean over polarisations (0.16 across c and 0.00 along c). The first transition at that point whose mean Kane energy is 1 eV or more lies 0.30 eV higher.", "The polarisations' onsets lie close together: their spread, from where one reaches 1 per μm to where all do, is 0.01 eV.", "Up to 11 eV, the mean ε₂, smoothed by 0.1 eV, has a peak of 6.6 at 6.0 eV."]}, "run_times": {"this_property": ["HSE06 single point with band energies (71 atoms, 4 k-points, bands at 3 k-points): 2.5 min on 32 vCPUs (Intel Xeon).", "r²SCAN single point with independent-particle optics (71 atoms, 16 k-points, 524 bands, k·p interpolation between the k-points): 2.5 min on 16 vCPUs (Intel Xeon).", "r²SCAN single point with independent-particle optics (71 atoms, 16 k-points, 1 k-point for the optics, 122 empty bands): 69 s on 16 vCPUs (Intel Xeon).", "Together these used 2.3 vCPU-hours."]}}